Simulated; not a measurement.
{"formula": "Ra3U4O12", "space_group": "C2/m", "property": "magnetic ground state among collinear orders", "method": {"name": "r²SCAN+U (U = 1 eV on uranium)", "program": "dft", "known_error": "On oxides and halides of Ce and uranium we have tested it on only two measured magnets, which are too few to give its error."}, "notes": ["The moments are spins alone, and a site's is that within a sphere whose radius is about 0.4 of its atom's shortest bond.", "A label such as U1 counts that element's sites, in the structure's order.", "The values with spin–orbit coupling rest on a further run, with no atom moved and the spins started along c. All the others leave it out. A small change in an actinide's spin doesn't show that the coupling matters little.", "Nearly all the compounds of Ra from which the hull is built are copies of like elements' compounds, so a missing competing phase is likelier than usual.", "The moments on uranium are the spins alone, without the orbital moment, which opposes the spin and is usually as large or larger. The real moments on uranium, and their order, may be quite different, or they may vanish.", "In our tests on UO₂, CeO₂ and CeF₃, the gap in r²SCAN+U was about 1 to 3 eV too narrow (against the measured gaps in Chen and Kaltsoyannis, J. Phys. Chem. C 126, 11426, 2022; Lukens et al., Chemical Science, 2023; and Itoh et al., Journal of Luminescence, 2009).", "With spin–orbit coupling a gap in r²SCAN+U is usually too narrow, so it needn't be nearer the real one than the gap without.", "With a U, an order of the f orbitals can distort a crystal far more than it really does."], "caution": "Some of these results are doubtful; see the notes after them.", "values": {"magnetic_order": "antiferromagnetic", "kind_of_order_is_decided_in_this_method": true, "net_moment_μB_per_formula_unit": 0.0, "site_moments_μB": {"U1": [0.93, -0.93], "U2": [1.63, -1.63], "O4": [0.04, -0.04], "O3": [0.04, -0.04]}, "with_spin_orbit": {"sizes_of_spin_moments_μB": {"U": {"from": 0.87, "to": 1.52}}}, "without_it_on_the_same_k_points": {"sizes_of_spin_moments_μB": {"U": {"from": 0.93, "to": 1.63}}}, "list_of_orders": [{"order": "the ground state's order (spins opposed in all of the U1–U1 pairs at 4.41 Å, all of the U2–U2 pairs at 4.41 Å, none of the U1–U2 pairs at 4.42 Å and none of the U1–U1 pairs at 6.21 Å)", "energy_meV_per_magnetic_atom": -2.2}, {"order": "spins opposed in all of the U1–U1 pairs at 4.41 Å, all of the U2–U2 pairs at 4.41 Å, half of the U1–U2 pairs at 4.42 Å and all of the U1–U1 pairs at 6.21 Å", "energy_meV_per_magnetic_atom": -1.2}, {"order": "spins opposed in all of the U1–U1 pairs at 4.41 Å, none of the U2–U2 pairs at 4.41 Å, half of the U1–U2 pairs at 4.42 Å and all of the U1–U1 pairs at 6.21 Å", "energy_meV_per_magnetic_atom": -1.1}, {"order": "parallel spins", "energy_meV_per_magnetic_atom": 0}, {"order": "spins opposed in all of the U1–U1 pairs at 4.41 Å, all of the U2–U2 pairs at 4.41 Å, all of the U1–U2 pairs at 4.42 Å and none of the U1–U1 pairs at 6.21 Å", "energy_meV_per_magnetic_atom": 0.2}]}, "structure": {"cell": {"a": 12.416, "b": 8.818, "c": 8.848, "beta": 134.55}, "sites": [["Ra", "2a", 0, 0, 0], ["Ra", "2b", 0, 0.5, 0], ["Ra", "2c", 0, 0, 0.5], ["U", "4e", 0.25, 0.25, 0], ["U", "4f", 0.25, 0.25, 0.5], ["O", "4i", 0.2369, 0, 0.4972], ["O", "4i", 0.2418, 0, 0.9862], ["O", "8j", 0.0078, 0.2404, 0.7698], ["O", "8j", 0.2405, 0.2622, 0.2329]], "relaxed_in": "r²SCAN+U (U = 1 eV on uranium)", "starting_structure": "a guess, made by putting other elements into another crystal's structure, with its cell estimated from like compounds, by learned potentials and a fit to DFT's volumes"}, "ground_state": {"method": "r²SCAN+U", "program": "dft", "energy_above_hull_meV_per_atom": 38}, "notes_on_the_results": {"notes": ["By their coarse meshes of k-points, the list's energies can be several meV off.", "The crystal's structure is within 0.1 Å of space group Fmmm.", "The crystal's relaxation began in space group Im-3 with 19 atoms in the primitive cell, and didn't keep that symmetry.", "Spins are opposed in all of the U1–U1 pairs at 4.41 Å and in all of the U2–U2 pairs at 4.41 Å. The spins form alternating (010) layers, 4.4 Å apart. The pairs that O bridges at over 140° are U–O–U at 4.42 Å (172 to 175°), 1/3 opposed.", "This is the lowest state found from 19 collinear starts. The list's distances and energies, per U, are from rougher runs with fewer k-points, on the structure relaxed from parallel spins. With the two compared states relaxed and with the full k-points, this state lies 2.3 meV per U below parallel spins. The list leaves out further states, from −1.0 up.", "The electrons with a U may settle in several states, and this is the lowest that a search found in this cell. The orbitals with a U have less symmetry than the starting structure, and the atoms were free to follow. A run that starts from free atoms' orbitals, with high parallel spins, ends instead in a metal. Before DFT's relaxation, which may have begun from a structure that a learned potential had relaxed, that lies 8 meV per atom above the lowest state that a search of the orbitals finds.", "The ground state's band edges weren't searched for again with spin–orbit coupling, so its gap with that may be too wide."]}}